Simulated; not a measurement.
{"formula": "TlClO4", "space_group": "Pnma", "property": "refractive index and optical absorption", "method": {"name": "r²SCAN with spin–orbit coupling, by independent particles, with the shift that would give HSE06's gap without the coupling, and without excitons, local fields or phonons", "program": "dft", "known_error": "In our tests it missed 15 measured gaps of compounds of Tl, Pb or Bi by 0.4 eV on average, mostly too low, and eight refractive indices were 4% too high."}, "notes": ["Each transition is smeared by 0.1 eV, which limits how well an onset is placed.", "In our tests on five halides of Tl or Pb, HSE06's gap with the coupling was 0.4 to 1.0 eV narrower than the measured one.", "The remaining notes are on the crystal's structure and ground state.", "The gap in r²SCAN is typically 20 to 30% too narrow, by our tests.", "With spin–orbit coupling a gap in r²SCAN is usually too narrow, so it needn't be nearer the real one than the gap without."], "caution": "The crystal's structure or ground state is in some doubt; see the notes after the results.", "structure": {"cell": {"a": 9.28, "b": 5.77, "c": 7.476}, "sites": [["Tl", "4c", 0.1782, 0.25, 0.1673], ["Cl", "4c", 0.0723, 0.25, 0.6901], ["O", "4c", 0.192, 0.25, 0.5652], ["O", "4c", 0.4369, 0.25, 0.9041], ["O", "8d", 0.0822, 0.045, 0.8035]], "relaxed_in": "r²SCAN", "starting_structure": "a calculated one from the Materials Cloud three-dimensional crystals database, as copied in the data set Massive Atomic Diversity"}, "values": {"refractive_index_at_long_wavelengths": 1.74, "electronic_permittivity": 3.04, "refractive_index_at_589_nm": 1.77, "refractive_index_at_589_nm_by_polarisation": {"along a": 1.77, "along b": 1.76, "along c": 1.77}, "birefringence_at_long_wavelengths": 0.008, "birefringence_at_589_nm": 0.008, "abbe_number": 44, "onset_of_direct_absorption_at_1_per_μm_eV": 6.15, "onset_above_band_gap_eV": 0.23, "onset_of_direct_absorption_at_10_per_μm_eV": 6.32, "direct_absorption_at_589_nm_per_μm": 0, "efficiency_of_an_ideal_solar_cell_0.5_μm_thick_by_direct_absorption_percent": 0.0}, "measured": ["Measured: refractive index 1.6427 (at 589 nm, least principal value).", "Measured: refractive index 1.6541 (at 589 nm, greatest principal value).", "Measured: refractive index 1.644 (powder, at 589 nm, middle principal value, grain immersion in white light).", "Measured: refractive index 1.64 (powder, at 589 nm, least principal value, grain immersion in white light).", "Measured: refractive index 1.6445 (at 589 nm, middle principal value).", "Measured: refractive index 1.6446 (orthorhombic, at 589 nm, middle principal value)."], "ground_state": {"method": "r²SCAN", "program": "dft", "energy_above_hull_meV_per_atom": 104, "magnetic_order": "none"}, "notes_on_the_results": {"notes": ["Every transition is moved up by 0.90 eV, which without the coupling would make the least direct gap 6.47 eV, as in HSE06. The coupling narrows r²SCAN's least direct gap by 0.32 eV, to 5.25 eV, which the shift makes 6.15 eV. It narrows r²SCAN's band gap by 0.28 eV, and the same change turns the 6.21 eV in HSE06 into 5.93 eV.", "The polarisations' onsets lie close together: their spread, from where one reaches 1 per μm to where all do, is 0.03 eV.", "Up to 13 eV, the mean ε₂, smoothed by 0.1 eV, has 5 peaks, of which the lowest in energy and the most prominent are 2.5 at 6.8 eV, 3.3 at 7.6 eV, 5.2 at 8.8 eV and 4.6 at 10.3 eV.", "Without the coupling, by the same functional and shift, absorption would reach 1 per μm at 6.47 eV, which is 0.26 eV above its band gap of 6.21 eV; the index at 589 nm would be 1.76; the Abbe number would be 46.5; a film's efficiency would be 0.0%.", "The remaining notes are on the crystal's structure and ground state.", "Learned potentials relaxed some other structures of this formula and put them higher, and DFT didn't calculate them, so one may still be lower."]}, "run_times": {"this_property": ["r²SCAN single point, 2 runs (24 atoms): 24 s (24 k-points) and 49 s (96 k-points) on 4 vCPUs (AMD EPYC).", "HSE06 single point with band energies (24 atoms, 18 k-points, bands at 7 k-points): 26 s on 16 vCPUs (AMD EPYC).", "r²SCAN+SOC single point with band energies (24 atoms, 24 k-points, with a search for the band edges over many further k-points): 21 s on 16 vCPUs (AMD EPYC).", "r²SCAN+SOC single point with independent-particle optics (24 atoms, 54 k-points, 1,458-point k-mesh for the optics, 174 empty bands): 56 min on 32 vCPUs (AMD EPYC).", "r²SCAN single point with independent-particle optics (24 atoms, 54 k-points, 1,458-point k-mesh for the optics, 87 empty bands): 3.8 min on 16 vCPUs (AMD EPYC).", "r²SCAN single point with independent-particle optics (24 atoms, 54 k-points, 87 empty bands, k·p interpolation between the k-points): 11 min on 4 vCPUs (AMD EPYC).", "Together these used 32 vCPU-hours."]}}